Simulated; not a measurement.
{"material": "C2/m NbTe₂(20-1) on P4/mmm MnPt(110)", "family": "joints between two conductors", "design": {"substrate": "MnPt", "film": "NbTe2", "fit": 1}, "method": "One abrupt interface between two stoichiometric slabs in vacuum, at 0 K, with the film strained to the substrate. Indices are on the axes of each space group's standard setting. Each crystal was relaxed beforehand in r²SCAN+rVV10 in VASP. The learned potential PET-MAD ranked its faces and endings, and with D3 chose the arrangement, and but for magnetic metals and some other magnets set the film's thinning and inner displacements and each slab's far face, which DFT holds as they are. r²SCAN+rVV10 in our DFT code (PAW, 480 eV, dipole correction) relaxed up to 6 Å on each side of the interface, and the same atoms of each slab alone, for up to three pairs of endings. The values are those of the pair with the highest work of separation less the cost of its two cuts, which is the potential's less what the bare slabs gain in DFT.", "check_against_measurements": {"summary": "The works were compared with published values for 30 pairs. The 6 pairs of solid elements, whose values rest on estimated surface energies, were 0.27 J/m² off (root mean square), but the 24 of a metal on a carbide, nitride or boride, mostly measured as liquid drops and then raised by 28% (the median by which the solid metals' calculated surface energies exceed their liquids' measured surface tensions), were 1.3 J/m² too high on average, and their differences hardly beat predicting none (1.15 against 1.26 J/m²). The work functions of 41 faces, nearly all of elements, were 0.31 eV off, and 0.11 eV too low on average. Works between other compounds, and the distance, are unchecked. About a fifth of the library was added after this comparison: most of its magnets, ordered alloys and semimetals, every crystal of over 24 atoms, and those with Pr, Nd or a noble gas.", "properties": {"work of separation": {"bar": "missed, with an error in a change of 1.18 J/m², against a bar of 0.45 and 1.44 for predicting no change", "least_change_taken_as_resolved": "1.45 J/m²"}, "contact potential": {"bar": "missed, with an error in a change of 0.41 eV, against a bar of 0.30 and 0.82 for predicting no change", "least_change_taken_as_resolved": "0.45 eV"}}}, "warnings": ["r²SCAN often makes a magnetic metal's moments too large, as it may MnPt's.", "Nothing tests how far the two crystals would react in time, or whether this interface could be grown. Other faces, endings or oxygen contents can give very different values."], "substrate": {"formula": "MnPt", "space_group": "P4/mmm", "lattice_lengths_A": [2.826, 2.826, 3.649], "face": "(110)", "cells_in_the_ending": 1, "outer_planes_before_relaxing": "MnPt, MnPt at 2.0 Å", "on_the_relaxed_bare_face": "each element's outermost atom lies at a depth of 0.0 Å for Mn and 0.2 Å for Pt", "bare_work_function_eV": 4.57}, "film": {"formula": "NbTe2", "space_group": "C2/m", "lattice_lengths_A": [14.805, 3.678, 9.427], "face": "(20-1)", "cells_in_the_ending": 1, "outer_planes_before_relaxing": "Te₂, Te at 0.6 Å, Nb₃ at 2.0 Å", "on_the_relaxed_bare_face": "each element's outermost atom lies at a depth of 0.0 Å for Te and 1.9 Å for Nb", "note": "The lattice lengths are the unstrained crystal's, and the bare levels the strained film's.", "bare_work_function_eV": 5.0}, "fit": "2 cells of NbTe₂(20-1) on 5 of MnPt(110), with [010] along [001], in 72.9 Å² and 96 atoms; the film is strained by +2.6% and −0.8% in the plane and −0.3% along its normal", "values": {"work_of_separation_J_per_m2": 1.51, "shortest_distance_across_A": 2.68, "contact_potential_eV": 0.43}, "standard_errors": {}, "definitions": {"work_of_separation_J_per_m2": "The energy to part the interface into two relaxed slabs, with the film still strained.", "shortest_distance_across_A": "The shortest distance between an atom of the substrate and one of the film.", "contact_potential_eV": "The film's work function less the substrate's, on the bare faces that join."}, "search": ["the learned potential PET-MAD, with D3's dispersion, relaxed 32 placings, and has a work of separation of 1.78 J/m² for this one", "MnPt ends, before relaxing and in one cell of its face, in MnPt, MnPt at 2.0 Å", "NbTe₂ ends, before relaxing and in one cell of its face, in Te₂, Te at 0.6 Å, Nb₃ at 2.0 Å", "MnPt's (110) is (100) on the fcc-like axes that are often used for it", "the potential has no spin, and was given V in place of Mn", "in the search, magnetic MnPt kept its bulk's structure throughout"], "other_endings": [], "bonding": "shortest distance across 2.68 Å (Te–Pt, the film's atom first); contacts within 1.17 times their covalent radii and 0.7 Å of both atoms' shortest: Te–Pt 6.9 per nm² at 2.68–2.75 Å, Te–Mn 6.9 per nm² at 2.84–2.92 Å", "magnetism": ["bulk MnPt is antiferromagnetic, with 4.0 µB on Mn, which came lowest from 6 collinear starts in VASP's r²SCAN before it was relaxed, by 72 meV for each magnetic atom; longer and non-collinear orders weren't tried, and the real crystal's may differ", "in our DFT code's spheres, which differ from VASP's, its magnetic atoms nearest the interface have 4.2 µB on Mn, against 4.2 µB on Mn at the bare face; inside the slab they have 4.0 µB on Mn", "MnPt's cells are counted as magnetic ones, and its slab's moments needn't cancel", "with spins started as in the bulk, the joined cell has 0.5 µB, and its parts −0.1"], "moments_of_the_structures_atoms_bohr_magnetons": [-0.04, -4.23, 4.04, -0.02, -0.01, -4.03, 4.02, 0.0, -0.0, -3.98, 4.22, 0.05, -0.04, -4.23, 4.04, -0.01, -0.0, -4.01, 4.0, -0.02, 0.02, -3.93, 4.16, 0.06, -0.04, -4.23, 4.04, -0.01, -0.0, -4.01, 3.99, -0.01, 0.01, -3.96, 4.16, 0.09, -0.04, -4.23, 4.04, -0.01, -0.0, -4.01, 4.0, -0.01, 0.01, -3.94, 4.16, 0.05, -0.04, -4.23, 4.04, -0.02, -0.0, -4.03, 4.02, -0.0, 0.02, -3.99, 4.17, 0.04, 0.0, -0.0, -0.0, -0.0, -0.0, 0.0, -0.0, 0.0, 0.0, -0.0, -0.0, 0.0, 0.05, 0.06, 0.02, 0.03, 0.01, 0.01, -0.0, -0.0, -0.0, 0.0, 0.01, 0.01, -0.0, 0.0, 0.0, -0.0, -0.0, -0.0, 0.02, 0.05, 0.01, -0.02, 0.01, 0.01], "structure": {"cell_A": [[3.649, 0.0, 0.0], [0.0, 19.98, 0.0], [0.0, 0.0, 35.84]], "symbols": "Pt Mn Mn Pt Pt Mn Mn Pt Pt Mn Mn Pt Pt Mn Mn Pt Pt Mn Mn Pt Pt Mn Mn Pt Pt Mn Mn Pt Pt Mn Mn Pt Pt Mn Mn Pt Pt Mn Mn Pt Pt Mn Mn Pt Pt Mn Mn Pt Pt Mn Mn Pt Pt Mn Mn Pt Pt Mn Mn Pt Te Te Te Nb Nb Nb Te Te Te Te Te Te Nb Nb Nb Te Te Te Te Te Te Nb Nb Nb Te Te Te Te Te Te Nb Nb Nb Te Te Te", "substrate_atoms": 60, "positions_from_the_learned_potential_A": [[1.82, 0.0, 6.51], [0.0, 2.0, 6.51], [0.0, 0.0, 8.5], [1.82, 2.0, 8.5], [1.82, 0.0, 10.5], [0.0, 2.0, 10.5], [0.0, 0.0, 12.5], [1.82, 2.0, 12.5], [1.82, 0.0, 14.5], [0.0, 2.0, 14.5], [0.0, 0.0, 16.5], [1.82, 2.0, 16.5], [1.82, 4.0, 6.51], [0.0, 5.99, 6.51], [0.0, 4.0, 8.5], [1.82, 5.99, 8.5], [1.82, 4.0, 10.5], [0.0, 5.99, 10.5], [0.0, 4.0, 12.5], [1.82, 5.99, 12.5], [1.82, 4.0, 14.5], [0.0, 5.99, 14.5], [0.0, 4.0, 16.5], [1.82, 5.99, 16.5], [1.82, 7.99, 6.51], [0.0, 9.99, 6.51], [0.0, 7.99, 8.5], [1.82, 9.99, 8.5], [1.82, 7.99, 10.5], [0.0, 9.99, 10.5], [0.0, 7.99, 12.5], [1.82, 9.99, 12.5], [1.82, 7.99, 14.5], [0.0, 9.99, 14.5], [0.0, 7.99, 16.5], [1.82, 9.99, 16.5], [1.82, 11.99, 6.51], [0.0, 13.99, 6.51], [0.0, 11.99, 8.5], [1.82, 13.99, 8.5], [1.82, 11.99, 10.5], [0.0, 13.99, 10.5], [0.0, 11.99, 12.5], [1.82, 13.99, 12.5], [1.82, 11.99, 14.5], [0.0, 13.99, 14.5], [0.0, 11.99, 16.5], [1.82, 13.99, 16.5], [1.82, 15.98, 6.51], [0.0, 17.98, 6.51], [0.0, 15.98, 8.5], [1.82, 17.98, 8.5], [1.82, 15.98, 10.5], [0.0, 17.98, 10.5], [0.0, 15.98, 12.5], [1.82, 17.98, 12.5], [1.82, 15.98, 14.5], [0.0, 17.98, 14.5], [0.0, 15.98, 16.5], [1.82, 17.98, 16.5], [1.74, 5.98, 29.33], [3.57, 9.15, 29.3], [1.74, 12.58, 28.81], [3.57, 5.25, 27.42], [1.74, 8.11, 27.39], [3.57, 10.96, 27.33], [3.57, 13.62, 25.97], [3.57, 7.1, 25.48], [1.74, 10.23, 25.43], [1.75, 12.54, 22.49], [1.74, 5.69, 22.59], [3.56, 9.3, 22.08], [3.58, 11.92, 20.53], [1.75, 14.74, 20.71], [1.73, 7.61, 20.73], [1.75, 10.22, 19.13], [3.6, 13.82, 18.59], [3.54, 6.82, 18.84], [3.57, 15.97, 29.33], [1.75, 19.14, 29.3], [3.57, 2.59, 28.81], [1.74, 15.24, 27.42], [3.57, 18.1, 27.39], [1.74, 0.97, 27.33], [1.74, 3.63, 25.97], [1.74, 17.09, 25.48], [3.57, 0.24, 25.43], [3.57, 2.6, 22.68], [3.57, 15.65, 22.66], [1.73, 19.22, 22.22], [1.75, 1.86, 20.78], [3.56, 4.63, 20.67], [3.55, 17.6, 20.8], [3.58, 0.2, 19.28], [1.75, 3.54, 18.68], [1.72, 16.98, 18.88]], "relaxed_positions_A": [[1.82, 0.0, 6.51], [0.0, 2.0, 6.51], [0.0, 0.0, 8.5], [1.82, 2.0, 8.5], [1.82, 0.0, 10.5], [0.0, 2.0, 10.5], [-0.01, 0.0, 12.53], [1.82, 1.99, 12.51], [1.8, 0.0, 14.56], [-0.02, 2.0, 14.54], [-0.05, 0.02, 16.74], [1.8, 2.02, 16.46], [1.82, 4.0, 6.51], [0.0, 5.99, 6.51], [0.0, 4.0, 8.5], [1.82, 5.99, 8.5], [1.82, 4.0, 10.5], [0.0, 5.99, 10.5], [0.0, 3.99, 12.5], [1.84, 6.0, 12.47], [1.83, 4.01, 14.47], [0.04, 6.02, 14.47], [0.0, 4.05, 16.54], [1.88, 6.03, 16.35], [1.82, 7.99, 6.51], [0.0, 9.99, 6.51], [0.0, 7.99, 8.5], [1.82, 9.99, 8.5], [1.82, 7.99, 10.5], [0.0, 9.99, 10.5], [0.0, 8.0, 12.48], [1.83, 10.0, 12.47], [1.83, 8.03, 14.45], [-0.01, 9.99, 14.51], [0.03, 8.03, 16.52], [1.8, 9.98, 16.48], [1.82, 11.99, 6.51], [0.0, 13.99, 6.51], [0.0, 11.99, 8.5], [1.82, 13.99, 8.5], [1.82, 11.99, 10.5], [0.0, 13.99, 10.5], [0.0, 11.98, 12.49], [1.83, 13.98, 12.48], [1.83, 11.95, 14.47], [0.03, 13.96, 14.49], [0.01, 11.91, 16.56], [1.88, 13.95, 16.39], [1.82, 15.98, 6.51], [0.0, 17.98, 6.51], [0.0, 15.98, 8.5], [1.82, 17.98, 8.5], [1.82, 15.98, 10.5], [0.0, 17.98, 10.5], [0.0, 15.99, 12.5], [1.82, 17.99, 12.51], [1.83, 15.97, 14.48], [-0.02, 17.99, 14.54], [-0.0, 15.95, 16.5], [1.77, 17.98, 16.46], [1.28, 5.56, 29.44], [3.11, 8.73, 29.4], [1.28, 12.16, 28.91], [3.11, 4.83, 27.52], [1.28, 7.69, 27.49], [3.1, 10.54, 27.43], [3.11, 13.2, 26.07], [3.11, 6.68, 25.58], [1.28, 9.8, 25.53], [1.24, 12.32, 22.58], [1.27, 5.48, 22.62], [3.01, 8.96, 22.06], [3.06, 11.61, 20.65], [1.23, 14.58, 20.77], [1.12, 7.28, 20.66], [1.3, 9.95, 19.11], [3.01, 13.59, 18.81], [2.91, 6.37, 18.8], [3.11, 15.55, 29.44], [1.28, 18.72, 29.4], [3.11, 2.17, 28.91], [1.28, 14.82, 27.52], [3.11, 17.68, 27.49], [1.28, 0.55, 27.43], [1.28, 3.21, 26.07], [1.28, 16.67, 25.58], [3.1, -0.19, 25.53], [3.14, 2.4, 22.92], [3.06, 15.39, 22.76], [1.29, 18.89, 22.42], [1.34, 1.52, 21.08], [3.11, 4.32, 20.77], [3.1, 17.33, 20.9], [3.15, -0.06, 19.54], [1.33, 3.12, 18.93], [1.29, 16.84, 18.92]], "largest_force_eV_per_A": 0.067}, "run_times": ["structure search with the learned potential PET-MAD and D3 (96 atoms): 153 s on 16 vCPUs (AMD EPYC).", "r²SCAN+rVV10 relaxation of a slab in our DFT code, 4 runs (36 to 96 atoms): 39 to 3,853 s each on 16 vCPUs (AMD EPYC, Intel Xeon).", "r²SCAN+rVV10 single point of a slab in our DFT code (96 atoms): 387 s on 60 vCPUs (Intel Xeon).", "r²SCAN+rVV10 single point of a slab in our DFT code, 2 runs (36 to 60 atoms): 27 to 54 s each on 16 vCPUs (AMD EPYC)."]}